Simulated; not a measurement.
{"formula": "Sc3In3ZrSe8", "space_group": "R-3m", "property": "point defect", "of": {"defect": "In vacancy"}, "method": {"name": "HSE06 supercell at one k-point, with the atoms held where r²SCAN+rVV10 left them after a search in PBEsol, and corrected for its size", "program": "VASP 6.6.1, with our DFT code for the band gap and the permittivities, and pydefect 0.10.1 for the correction", "known_error": "This sort of defect wasn't checked systematically, but donors' levels deeper than 0.1 eV were 0.3 eV from measured ones on average, and anion vacancies' 0.5 eV; those tests had no host whose gap r²SCAN closes."}, "notes": ["Charges from +1 to −1 were calculated, in a supercell of 60 atoms whose images lie 11.7 Å apart. There, at one mean-value k-point, away from Γ, VASP relaxed six defect structures with PBEsol, and then, with r²SCAN+rVV10, the best at each charge that the defect held. A relaxation stops, often at its first step in the second functional, once it is predicted to gain under 4 meV more in the first or 8 meV in the second, and that gain is counted. One that runs out of steps may have up to 50 meV left. The size correction (after Kumagai and Oba) uses a static permittivity of 26 to 39 by axis, from our DFT code's perturbation theory with r²SCAN. That functional gives this crystal next to no gap, so the permittivity is a rough one, from a coarse k-mesh that avoids the points of high symmetry, and with the response to a field in HSE06.", "A shallow level's depth isn't the hybrid's own, since the model takes its mass and permittivity from the study in r²SCAN."], "caution": "Some of these results are doubtful; see the notes after them.", "values": {"host_band_gap_eV": 0.29, "stable_charges": [0, -1], "transition_levels": [{"charges": "0/-1", "above_valence_band_eV": 0.0, "below_conduction_band_eV": 0.29, "kind": "shallow acceptor"}]}, "structure": {"cell": {"a": 7.719, "c": 22.773}, "sites": [["Sc", "9d", 0.5, 0, 0.5], ["In", "9e", 0.5, 0, 0], ["Zr", "3b", 0, 0, 0.5], ["Se", "6c", 0, 0, 0.2335], ["Se", "18h", 0.1662, 0.8338, 0.568]], "relaxed_in": "r²SCAN+rVV10", "starting_structure": "a calculated one from the Alexandria database"}, "ground_state": {"method": "r²SCAN+rVV10", "program": "our DFT code", "energy_above_hull_meV_per_atom": 26, "magnetic_order": "none"}, "notes_on_the_results": {"notes": ["VASP then ran HSE06 on two of the defect's structures and on the perfect cell, with the atoms held. Those are the states that were stable in r²SCAN or might become so, and the hybrid hasn't tested any other charge. The valence-band top is the perfect cell's highest level, moved by r²SCAN's step from its k-point to the true top, and the gap of 0.3 eV is HSE06's by our DFT code.", "As the Fermi level rises through the gap, the defect's charge goes from 0 to −1. (0/−1) is shallow: no deeper state of its hole was found, and a hydrogen-like model with a calculated band mass of 0.22 free-electron masses binds it by under 0.01 eV. No positive state was found to be stable in the gap.", "Counting from the valence-band top, the study from r²SCAN+rVV10's energies, in the same gap, has (0/−1) shallow, under 0.01 eV from the valence-band top by a hydrogen-like model.", "At a charge of −1, its 6 nearest Se (at first 3.17 Å away) move by under 0.05 Å on average.", "In HSE06 some of the charge is in a band at a charge of 0, so that state is left out.", "These further numbers aren't settled. A state at a charge of 0 isn't counted, since some of the charge is in a band. If it is counted, then by HSE06's own states, at 0 and −1, (0/−1) lies 0.53 eV inside the valence band. The energy of so spread a hole depends on the cell. At its one k-point, the perfect crystal's highest filled level lies 0.63 eV below the valence-band top, and the hole gains up to 0.08 eV by exchange with itself.", "With so narrow a gap in r²SCAN the bands are far from parabolic, so the band mass is rough, and so is a shallow level's depth.", "In r²SCAN+rVV10 the crystal's bands meet or nearly do, so its step to the valence-band top is rough.", "The remaining notes are on the crystal's structure and ground state.", "The ground state's bands, in r²SCAN+rVV10, touch or overlap only slightly, and that functional can close a real gap."]}, "run_times": {"this_property": ["Our DFT code, r²SCAN single point, 2 runs (15 atoms): 10 s (25 k-points) and 17 s (100 k-points) on 4 vCPUs (AMD EPYC).", "Our DFT code, r²SCAN single point (15 atoms, 245 k-points): 9 s on 16 vCPUs (AMD EPYC).", "Our DFT code, r²SCAN single point with band energies, 2 runs (15 atoms, 4×4×4 k-mesh): 11 s (bands at 51 k-points) and 30 s (bands at 249 k-points) on 16 vCPUs (AMD EPYC).", "Our DFT code, r²SCAN single point with band energies, 2 runs (15 atoms, 4×4×4 k-mesh): 16 s (bands at 7 k-points) and 23 s (bands at 17 k-points) on 4 vCPUs (AMD EPYC).", "Our DFT code, HSE06 single point with band energies, 2 runs (15 atoms, 50 k-points): 2.0 min (bands at 1 k-point) and 4.1 min (bands at 3 k-points) on 16 vCPUs.", "Our DFT code, r²SCAN single point with band energies (15 atoms, 4×4×4 k-mesh, bands at 4 k-points): 20 s on 4 vCPUs (Intel Xeon).", "Our DFT code, r²SCAN DFPT permittivity and Born charges with their ground state (15 atoms, 25 k-points): 6.4 min on 16 vCPUs (Intel Xeon).", "Our DFT code, HSE06 DFPT permittivity and Born charges with their ground state (15 atoms, 25 k-points): 63 min on 32 vCPUs (Intel Xeon).", "Our DFT code, r²SCAN DFPT Γ-point phonons with their ground state (15 atoms, 25 k-points): 32 min on 16 vCPUs (Intel Xeon).", "pydefect, finite-size charge corrections, 6 runs: 2 to 3 s each on 4 vCPUs, summing to 17 s.", "Its runs, timed or not, include those on the perfect crystal, and the semilocal search for the defect's structures."]}}